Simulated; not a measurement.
{"formula": "CsO2", "space_group": "C2/m", "property": "Raman spectrum", "method": {"name": "harmonic modes at Γ, from force constants by displacements in r²SCAN", "program": "The DFT code, with our own scripts for the modes and their symmetries", "known_error": "In our tests on 11 magnets with a gap, ten of them with a U, half of 62 measured Raman lines were met within 1.2%, and nine in ten within 3.8%."}, "notes": ["Only a few kinds of bond are examined in naming a mode's motion, so it may also stretch others.", "Scattering by magnons is left out.", "Wavevectors q are in the reciprocal axes of the conventional cell.", "The remaining notes are on the crystal's structure and ground state.", "Where the moments lie on non-metals, the gap in r²SCAN can be far narrower than a hybrid functional's.", "r²SCAN can choose the wrong magnetic order, or give one to a crystal that really has none."], "caution": "Some of these results are doubtful; see the notes after them.", "structure": {"cell": {"a": 8.625, "b": 4.154, "c": 4.614, "beta": 121.38}, "sites": [["Cs", "2a", 0, 0, 0], ["O", "4i", 0.4097, 0, 0.412]], "relaxed_in": "r²SCAN", "starting_structure": "a calculated one from the Materials Project"}, "values": {"lines_allowed_by_symmetry": 3, "strongest_line_cm-1": null, "strongest_line_percent_of_area": null, "strongest_line_efficiency_1e-9_per_cm_per_sr": null, "total_efficiency_1e-9_per_cm_per_sr": null, "lines": [{"frequency_cm-1": 153, "symmetry": "Bg", "kinetic_energy_and_motion": "O 100%; turns O₂ groups"}, {"frequency_cm-1": 179, "symmetry": "Ag", "kinetic_energy_and_motion": "O 100%; turns O₂ groups"}, {"frequency_cm-1": 1211, "symmetry": "Ag", "kinetic_energy_and_motion": "O 100%; stretches O–O"}], "optical_modes_by_where_symmetry_allows_them": {"Raman": "2Ag + Bg", "infrared": "Au + 2Bu"}}, "ground_state": {"method": "r²SCAN", "program": "dft", "energy_above_hull_meV_per_atom": 0, "magnetic_order": "ferromagnetic", "kind_of_order_is_decided_in_this_method": false}, "notes_on_the_results": {"notes": ["The lines' areas aren't calculated. The DFT code gives a magnet's only in a GGA, and in PBEsol without a U this one has no gap, or almost none.", "Its harmonic spectrum, by frozen waves, has a mode of 38i cm⁻¹ at q = (0, 1/2, 0), so the crystal may distort at 0 K, and all of this is for the undistorted structure.", "The remaining notes are on the crystal's structure and ground state.", "The crystal's relaxation began in space group I4/mmm with 3 atoms in the primitive cell, and didn't keep that symmetry.", "The magnetic order is undecided, since an order that lay near or below parallel spins in rougher runs has no final run on this structure."]}, "run_times": {"this_property": ["r²SCAN finite-difference Γ-point phonons with their ground state (3 atoms, 600 k-points, spin-polarised): 41 s on 16 vCPUs (Intel Xeon).", "PBEsol single point (3 atoms, 135 k-points, spin-polarised): 6 s on 4 vCPUs (Intel Xeon).", "Together these used 11 vCPU-minutes."]}}